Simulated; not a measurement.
{"title": "Diffusion of Mo through TiAl₃, by Al vacancies", "series": ["Guests in TiAl₃, on the Al site", "Mo in intermetallic compounds, on a host atom's site"], "method": "Plane-wave PAW DFT in our DFT code, in a neutral periodic cell of the ideal crystal, of fixed size, at 0 K, with no zero-point energy or spin–orbit coupling. The learned potential PET-MAD-S 1.6 proposed starting structures, and gives none of the values. r²SCAN relaxed them with quicker settings: a 2×2×2 k-mesh, a smearing of 0.2 eV, coarser grids, larger cores for a host's late metals, and plane waves that fade out around 390 eV. r²SCAN's energies are single points at those structures, on a 6×6×5 mesh (interpolated from a coarser one) with that cutoff at 450 eV and a search for lower electronic and magnetic states, and are extrapolated from a smearing of 0.1 eV to none. PBEsol, RPBE and optB86b-vdW gave single points on the coarse mesh, with spin only where r²SCAN has moments and with those structures stretched to each one's own lattice, and take r²SCAN's correction for the mesh.", "search": "The potential found 22 forms and tried 77 paths between them. r²SCAN then made 21 relaxations, screened the saddles that could matter by single points, and made 8 climbing-image elastic bands, from bent starts. No saddle's vibrations were calculated. The search allows one vacancy, within 5.2 Å of the guest, and at most one host atom on a wrong site, so it leaves out clusters of vacancies. This is diffusion through the perfect lattice, while in a real film grain boundaries are often much faster.", "definitions": "The migration barrier is the highest saddle of the lowest path found on which the guest can travel without end, over the defect's lowest form. The pair has to travel as a whole, so the vacancy must also get round the guest, or leave it and come back. A binding energy is positive where the two attract. The activation energies are the highest saddle over the lone guest on its site, with and without the cost of making the vacancy, and hold at low temperature while few guests are paired. But where a vacancy costs less than the binding energy, most guests on these sites are paired in equilibrium, so the one with equilibrium vacancies counts from the pair, and equals the migration barrier. Clusters aren't allowed for. A guest that prefers another sort of site has to pay that difference too. A removed host atom goes to a reservoir at either of two limits. Each is where the host meets that pure element (hexagonal close-packed Ti; face-centred cubic Al) or, if that comes first, where the other element's vacancies cost nothing. Each method has its own limits, which are named as in r²SCAN. These are outer bounds, which ignore antisites, the host's other compounds and any that the guest would form. A relaxation volume is by how much the defect would swell the crystal at a fixed shape (which the bulk modulus also assumes), and directions are on the conventional cell's three axes.", "known_errors": "Against measurements, the main method's activation energies with equilibrium vacancies, taken at a pure element's chemical potential or midway between the two and not at these records' narrower limits, were 51% off on average (2.25 eV, and at worst 101% too high, for Mo in MoSi₂) for 10 cases in TiC, ZrC, NbC, NiAl, MoSi₂, TiSi₂, CoSi₂ and TiN, and 9 were too high. That misses our mark for the values. The other functionals erred alike. The cell's size and the search's limits explain a part. The rest, which wasn't tested, is probably that real samples are off stoichiometry, and diffuse by clusters of defects or along boundaries. So diffusion in a real film may be many decades faster. The barrier wasn't checked apart from the other terms. In tests, a final mesh 1.6 times as dense moved 9 barriers by 0.01 eV on average (0.4% of their size, and 0.03 eV at most), and 21 vacancies' formation energies by 0.03 eV on average (1.4% of their size, and 0.13 eV at most). Cells of twice the size moved 14 barriers by 0.09 eV on average (3.0% of their size, and 0.39 eV at most), and 12 vacancies' formation energies by 0.07 eV on average (2.3% of their size, and 0.29 eV at most). VASP in our DFT code's place moved 7 barriers by 0.01 eV on average (0.3% of their size, and 0.02 eV at most), and 4 vacancies' formation energies by 0.01 eV on average (0.3% of their size, and 0.02 eV at most). The search can miss a lower path or form. Of 53 routes that a test searched again, twice as hard and with other potentials, 4 ended with a saddle or a resting form over 0.1 eV lower, and 2 with one that much higher, by up to 23% of the barrier. Binding energies are less sure in proportion. The denser mesh moved 7 of them by 0.03 eV on average (9% of their size, and 0.06 eV at most), and the larger cells moved 10 by 0.04 eV (10%, and 0.14 eV at most).", "doubts": ["Some of these results are doubtful; see the notes after them."], "host": {"name": "TiAl₃", "structure": "TiAl₃ type", "space_group": "I4/mmm (139)", "r²SCAN lattice constants, Å": [3.825, 3.825, 8.56], "r²SCAN bulk modulus, GPa": 115, "supercell": "108 sites, at least 11.48 Å from their images", "formation energy, eV per atom": {"r²SCAN": -0.43, "PBEsol": -0.4, "RPBE": -0.39, "optB86b-vdW": -0.4}, "r²SCAN mean Bader charges, e": {"Ti": 0.9, "Al": -0.3}, "r²SCAN chemical potentials, in eV from the pure elements'": {"Ti-rich": {"Ti": 0.0, "Al": -0.58}, "Al-rich": {"Ti": -1.74, "Al": 0.0}}}, "values": {"migration barrier, eV": {"r²SCAN": 1.91, "PBEsol": 1.64, "RPBE": 1.64, "optB86b-vdW": 1.6}, "vacancy's formation energy, eV": {"against pure Al": {"r²SCAN": 2.54, "PBEsol": 2.55, "RPBE": 2.28, "optB86b-vdW": 2.44}, "Ti-rich": {"r²SCAN": 1.97, "PBEsol": 2.02, "RPBE": 1.76, "optB86b-vdW": 1.9}, "Al-rich": {"r²SCAN": 2.54, "PBEsol": 2.55, "RPBE": 2.28, "optB86b-vdW": 2.44}}, "activation energy with equilibrium vacancies, eV": {"Ti-rich": {"PBEsol": 2.86, "RPBE": 2.64, "optB86b-vdW": 2.72}, "Al-rich": {"PBEsol": 3.4, "RPBE": 3.16, "optB86b-vdW": 3.26}}, "the path's highest hop that moves the guest": {"in which": "the guest moves 2.03 Å", "its top over the lowest pair, eV": {"r²SCAN": 1.47, "PBEsol": 1.25, "RPBE": 1.33, "optB86b-vdW": 1.26}}, "directions": "That barrier is for travel within the (0 0 1) plane or any equivalent. A vacancy that goes further than 5.2 Å from the guest wasn't tried, and might open more directions at that barrier.", "migration barrier in all three dimensions (an upper bound), eV": {"r²SCAN": 2.27, "PBEsol": 2.03, "RPBE": 2.0, "optB86b-vdW": 2.0}}, "rates": {"about": "Each is log₁₀ of a rate in s⁻¹, as ν exp(−E/kT) with that functional's energy. ν is 4.1 THz, the frequency in a sine-shaped well of the limiting hop's r²SCAN height, length and mass. That leaves out the entropy and the number of equivalent hops, which can add two or more decades, and an error of 0.1 eV is 0.75 decades at 400 °C.", "one pair's passages over the highest saddle": {"100 °C": {"r²SCAN": -13.2, "PBEsol": -9.5, "RPBE": -9.5, "optB86b-vdW": -9.1}, "400 °C": {"r²SCAN": -1.7, "PBEsol": 0.3, "RPBE": 0.3, "optB86b-vdW": 0.6}, "800 °C": {"r²SCAN": 3.6, "PBEsol": 4.9, "RPBE": 4.9, "optB86b-vdW": 5.1}}}, "the lowest form, in r²SCAN": {"form": "The guest is on a site of Ti, 0.11 Å from its centre. Empty or shared site: Al (2.8 Å from the guest). An atom of Ti (2.7 Å from the guest) stands on a site of Al.", "guest's nearest atoms' distances, Å": {"Al": [2.62, 2.62, 2.81, 2.81, 2.83, 2.83, 2.84, 2.84, 2.86, 2.86], "Ti": [2.73]}, "guest's Bader charge, e": -1.71, "guest's Bader volume, Å³": 26.0, "guest's moment, μB": 0.0, "relaxation volume, Å³": -3.8, "atoms around the guest (x y z from it, Å)": "Al -1.88 1.82 0.00; Al 1.92 1.79 0.00; Ti -1.86 -2.00 0.00; Al 0.03 1.81 2.14; Al 0.03 1.81 -2.14; Al -1.88 -0.09 -2.11; Al -1.88 -0.09 2.11; Al 1.92 -0.10 2.09; Al 1.92 -0.10 -2.09; Al 0.07 -2.00 -2.04; Al 0.07 -2.00 2.04"}, "the highest saddle, in r²SCAN": {"on a hop in which": "an atom of Al moves 2.57 Å", "that atom's nearest atoms' distances, Å": {"Ti": [2.62, 2.63], "Al": [2.64, 2.64, 2.89, 2.9, 3.01], "Mo": [2.86]}, "guest's nearest atoms' distances, Å": {"Al": [2.69, 2.73, 2.77, 2.85, 2.86, 2.86, 2.91, 2.93], "Ti": [2.73, 2.81, 2.89, 2.93]}, "guest's Bader charge, e": -1.44, "guest's Bader volume, Å³": 24.3, "guest's moment, μB": 0.0, "relaxation volume, Å³": -1.5, "atoms around the guest (x y z from it, Å)": "Al -1.81 2.00 0.02; Al 2.09 -1.75 0.00; Ti 0.16 -1.74 -2.10; Al 0.15 -1.76 2.14; Ti -1.72 0.16 2.21; Al 2.02 2.00 0.00; Al -2.72 -0.87 0.01; Al -1.77 0.13 -2.24; Ti 0.14 2.01 -2.07; Al 0.15 2.05 2.05; Al 2.07 0.14 -2.06; Ti 2.05 0.14 2.09"}, "path": {"about": "Energies here are r²SCAN's with the quicker settings, over form A, which is the lowest with the final ones. These hops can be repeated without end, and each round advances the guest by 1.91 Å along [0 1 0] on average.", "forms": {"A": {"energy, eV": 0.0, "form": "The guest is on a site of Ti, 0.11 Å from its centre. Empty or shared site: Al (2.8 Å from the guest). An atom of Ti (2.7 Å from the guest) stands on a site of Al."}, "B": {"energy, eV": 1.37, "form": "The guest is on a site of Al, 0.05 Å from its centre. Empty site: Al (3.8 Å from the guest)."}, "C": {"energy, eV": 1.38, "form": "The guest is on a site of Al, 0.34 Å from its centre. Empty site: Al (2.4 Å from the guest)."}}, "hops": [{"from": "B", "to": "C", "in which": "an atom of Al moves 2.57 Å", "top, eV": 1.98}, {"from": "C", "to": "C", "in which": "the guest moves 2.03 Å", "top, eV": 1.54}, {"from": "C", "to": "B", "in which": "an atom of Al moves 2.57 Å", "top, eV": 1.98}]}, "notes_on_the_results": {"doubts": ["With the quicker settings r²SCAN also found a structure 0.35 eV under the lowest pair, in which two or more host atoms are on wrong sites. It isn't counted.", "A host atom's hop limits the path, and atoms can take wrong sites well under its top. Cycles with two host atoms on wrong sites weren't tried, so the barrier is an upper bound.", "The host's atoms are arranged otherwise in the lowest pair than round the lone vacancy. The other methods take r²SCAN's choice for each, which may itself make their binding energies differ."]}, "run_times": ["r²SCAN relaxation of the perfect supercell, in our DFT code (108 atoms): 36 s on 16 vCPUs (AMD EPYC).", "r²SCAN single points at the full cutoff, on the fine mesh with a search for lower electronic states, and on the coarse mesh, in our DFT code, 9 runs (107 to 108 atoms): 538 to 3,708 s each on 16 vCPUs (AMD EPYC, Intel Xeon).", "single points in PBEsol, RPBE, optB86b-vdW, in our DFT code, 4 runs (107 to 108 atoms): 66 to 2,371 s each on 8 vCPUs (AMD EPYC).", "relaxations of a reference crystal or molecule in each functional, in our DFT code, 8 runs (1 to 4 atoms): 5 to 48 s each on 8 vCPUs (AMD EPYC).", "a search for forms and paths with the learned potential PET-MAD-S 1.6, which only proposes structures (107 atoms): 1,122 s on 8 vCPUs (AMD EPYC).", "a stretch of the search for the lowest path, which is many r²SCAN relaxations and elastic bands, in our DFT code, 4 runs (107 atoms): 4 to 4,445 s each on 16 vCPUs (AMD EPYC, Intel Xeon).", "a search for single sites' forms with the learned potential PET-MAD-S 1.6, which only proposes structures, 2 runs (107 to 108 atoms): 186 to 367 s each on 4 vCPUs (AMD EPYC, Intel Xeon).", "r²SCAN relaxations of one site, in our DFT code, 2 runs (107 to 108 atoms): 139 to 261 s each on 8 vCPUs (AMD EPYC)."]}